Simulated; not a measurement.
{"property": "local vibrational modes of a defect", "host": "germanium", "formula": "Ge", "defect": "an interstitial C", "symbol": "C_i", "charge": "0", "space_group_of_the_host": "Fd-3m", "series": ["Local modes of an interstitial atom in germanium", "Local modes of C_i in germanium, by charge", "Local modes of C_i(0) across hosts"], "method": "Every value is calculated by DFT, and not measured, in the plane-wave PAW program VASP 6.6.1, and is in the meta-GGA r²SCAN unless it's under another method's name. The cell has 64 sites, on the measured lattice (at 298 K, doi:10.1107/S0021889875010965), with a shifted 2×2×2 k-mesh, a cutoff of 500 eV and the PAW files C_GW_new and Ge_d. Each run began with a rough one in PBEsol. The form and spin that it starts from were the lowest at this charge in HSE06, in a search of many sites, shapes and spins in our DFT code, in which this charge is stable for some Fermi levels. That leaves out states whose carrier spreads into the host's bands. Such a search misses a lower form in about 4% of cases. r²SCAN relaxed that start, and moved the light atom (C#1) by ±0.02 Å along three axes. The other force constants began as the perfect supercell's in r²SCAN, with guessed springs for new bonds. Those that a local mode needs were then calculated, by further moves along it, until at least 95% of it lay along calculated moves. That analysis is by our own code. To compare methods, r²SCAN, the screened hybrid HSE06 and the GGAs PBEsol and RPBE were each set to relax the defect in a cell of 64 sites with one k-point, and to move it there along the highest of those modes, up to three (only the highest of a degenerate set), allowing for a small change in their shape. All keep that one lattice. Each method's own would change its values. There is no dispersion term, spin–orbit coupling, temperature or zero-point expansion of the lattice.", "lab_check": "For modes of heavier atoms, r²SCAN passed a check against 45 measured lines in semiconductors, with none in an oxide. It found no mode for one. Its harmonic values of the rest were 2.0% off on average and 9% at worst, and its changes between defects in one host were 8% off, with the right sign in 269 of the 270 that were over 3%. HSE06 was about 2% off, and PBEsol and RPBE 3 to 4% too low. Over both H and heavier atoms, 45 isotope shifts were 4.6% off. Most of the measured lines were read in abstracts, reviews and tables, and no mode in a gap of the host's bands was among them.", "known_error": "No larger cell was tried in this host. In silicon, a cell of this size with this k-mesh mostly gave wavenumbers up to 3% lower than one of 216 sites, and another structure for H beside Pt or Ag. Harder PAW files at 950 eV changed 115 defects' modes by 0.5% on average and 7% at most. Moving every atom changed three defects' by at most 0.2%. A mode near a band's edge can count as local in one cell and not in another, and one can be missed if it's weakly localised, above all in a gap, or if it lies mostly on a displaced neighbour. Under 1,000 cm⁻¹ HSE06's values, which come from its forces, are now and then rough. ", "definitions": "A local mode here lies outside the perfect crystal's phonon bands (over 1% above their top, or in a gap and 2.5% clear of them), and has at least 30% of its kinetic energy on the light atoms and their neighbours. The defect's other atoms may have modes of their own, which are given apart, and only where they were calculated and lie over 2% above the bands. The point group is that of the atoms within about 3 Å of the defect, to 0.05 Å. Modes that it makes degenerate are given as one, at their mean, since the cell's shape and its k-points can split them, and can lower the point group too. Wavenumbers are harmonic unless they're called anharmonic, and are for each element's commonest isotope. Whether a mode shows in infrared absorption or Raman scattering isn't calculated. A light atom's force constants and own wavenumbers are with every other atom held, along its three principal axes, and aren't lines of a spectrum. Its quartiles are those of the wavenumbers among which its kinetic energy along that axis is shared once all atoms move. Inside the host's bands these are rough, since they rest mostly on the perfect crystal's force constants, and are no sharp lines. A small v is a vacancy.", "notes": ["In the search another spin lay within about 0.1 eV, so its spin is undecided."], "structure_in_r²SCAN": {"shape": "One C lies between the sites, with 3 Ge at 1.84 to 1.93 Å.", "point_group": "Cs", "atoms_Å": {"C#1": "0.000 0.000 0.000", "Ge#2": "-0.278 -1.799 0.276", "Ge#3": "0.944 0.538 1.592", "Ge#4": "-1.592 0.538 -0.945"}, "largest_force_left_eV/Å": 0.003}, "electrons_in_r²SCAN": {"net_spin_μB": 0, "least_gap_within_one_spin_at_the_k_point_eV": 0.5, "energies_of_other_net_spins_above_it_unrelaxed_with_64_sites_and_one_k_point_eV": {"2 μB": 0.58}}, "top_of_the_host's_phonon_bands_in_r²SCAN": "297 cm⁻¹, from the force constants of a perfect cell of 216 sites.", "local_modes": [{"r²SCAN_wavenumber_cm⁻¹": 750, "degeneracy": 1, "lies": "153% above the host's phonon bands", "motion": "It mainly stretches Ge#2–C#1.", "shares_of_its_kinetic_energy": {"C#1": 0.89, "Ge#2": 0.11}, "moves_for_a_longest_of_1": {"C#1": "0.06 1.00 -0.03", "Ge#2": "-0.02 -0.14 0.02"}, "changes_of_bonds_with_those_moves": {"C#1–Ge#2": 1.13, "C#1–Ge#3": -0.3, "C#1–Ge#4": -0.26}, "direction_of_C#1's_move": "4° from a ⟨100⟩ direction", "isotopes_in_r²SCAN": [{"change": "¹³C in place of ¹²C at C#1", "wavenumber_cm⁻¹": 724, "shift_cm⁻¹": -26.1}], "by_method_with_64_sites_and_one_k_point_cm⁻¹": {"r²SCAN": 758, "HSE06": 775, "PBEsol": 728, "RPBE": 714}, "methods'_range_as_%_of_their_mean": 8.3}, {"r²SCAN_wavenumber_cm⁻¹": 736, "degeneracy": 1, "lies": "148% above the host's phonon bands", "shares_of_its_kinetic_energy": {"C#1": 0.92, "Ge#3": 0.04, "Ge#4": 0.04}, "moves_for_a_longest_of_1": {"C#1": "0.71 -0.02 0.71", "Ge#3": "-0.04 -0.03 -0.07", "Ge#4": "-0.07 0.03 -0.04"}, "changes_of_bonds_with_those_moves": {"C#1–Ge#3": -1.01, "C#1–Ge#4": 1.02}, "direction_of_C#1's_move": "1° from a ⟨110⟩ direction", "isotopes_in_r²SCAN": [{"change": "¹³C in place of ¹²C at C#1", "wavenumber_cm⁻¹": 709, "shift_cm⁻¹": -26.5}], "by_method_with_64_sites_and_one_k_point_cm⁻¹": {"r²SCAN": 768, "HSE06": 778, "PBEsol": 769, "RPBE": 735}, "methods'_range_as_%_of_their_mean": 5.5}, {"r²SCAN_wavenumber_cm⁻¹": 321, "degeneracy": 1, "lies": "8% above the host's phonon bands", "shares_of_its_kinetic_energy": {"C#1": 0.29, "Ge#3": 0.21, "Ge#4": 0.21, "Ge#2": 0.13}, "moves_for_a_longest_of_1": {"C#1": "0.69 -0.22 -0.69", "Ge#2": "-0.09 -0.24 0.09", "Ge#3": "0.02 0.17 0.29", "Ge#4": "-0.29 0.17 -0.02"}, "changes_of_bonds_with_those_moves": {"C#1–Ge#2": 0.26, "C#1–Ge#3": 0.59, "C#1–Ge#4": 0.59}, "direction_of_C#1's_move": "12° from a ⟨110⟩ direction", "isotopes_in_r²SCAN": [{"change": "¹³C in place of ¹²C at C#1", "wavenumber_cm⁻¹": 317, "shift_cm⁻¹": -3.5}], "by_method_with_64_sites_and_one_k_point_cm⁻¹": {"r²SCAN": 316, "HSE06": 320, "PBEsol": 308, "RPBE": 323}, "methods'_range_as_%_of_their_mean": 4.5}], "light_atoms_in_r²SCAN": [{"atom": "C#1", "neighbours_Å": {"Ge#2": 1.841, "Ge#3": 1.927, "Ge#4": 1.928}, "principal_axes": [{"axis": "-0.15 -0.99 -0.07", "force_constant_eV/Å²": 22.1, "own_wavenumber_cm⁻¹": 708, "quartiles_cm⁻¹": [750, 750, 750]}, {"axis": "0.69 -0.15 0.71", "force_constant_eV/Å²": 22.0, "own_wavenumber_cm⁻¹": 706, "quartiles_cm⁻¹": [740, 740, 740]}, {"axis": "-0.71 0.06 0.71", "force_constant_eV/Å²": 2.6, "own_wavenumber_cm⁻¹": 243, "quartiles_cm⁻¹": [190, 220, 320]}]}], "bonds_by_method_with_64_sites_and_one_k_point_Å": {"C#1–Ge#2": {"r²SCAN": 1.838, "HSE06": 1.831, "PBEsol": 1.849, "RPBE": 1.86}}, "host_crystal": {"primitive_cell_Å": ["0.0000 2.8289 -2.8289", "-2.8285 -2.8288 0.0000", "0.0000 2.8289 2.8289"], "supercell_matrices": {"64 sites": [[2, 4, 2], [2, 0, 2], [2, 0, -2]]}}, "run_times": ["r²SCAN relaxation, force constants and local modes, in VASP, in the small cell, on a 2×2×2 k-mesh (65 atoms): 6,234 s on 32 vCPUs (AMD EPYC).", "r²SCAN relaxation and displacements, in VASP, in the small cell (65 atoms): 1,422 s on 16 vCPUs (AMD EPYC).", "HSE06 relaxation and displacements, in VASP, in the small cell (65 atoms): 4,142 s on 32 vCPUs (AMD EPYC).", "PBEsol relaxation and displacements, in VASP, in the small cell (65 atoms): 1,127 s on 16 vCPUs (AMD EPYC).", "RPBE relaxation and displacements, in VASP, in the small cell (65 atoms): 974 s on 16 vCPUs (AMD EPYC).", "r²SCAN single point at another spin, in VASP, in the small cell (65 atoms): 209 s on 32 vCPUs (Intel Xeon)."]}